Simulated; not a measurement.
{"series": "Zr in the voids of amorphous Ti–Si–N with 43 to 50% N", "what_changes": "the share of Si", "about": "These values are gathered from the members' own records, and the series may have further members that aren't given here. A pair of members is compared in the methods that have both. The methods disagree on it if two put it in opposite orders, each by more than any stated margin, and it's otherwise too close to tell if one is within that margin. Signs are counted likewise. A percentage is null where the mean size is within the margin. Agreement between methods doesn't show that they're right.", "quantities": [{"quantity": "the mean solution energy of an extra atom that was put into a void, against its element, in eV", "methods_and_checks": ["Plane-wave PAW DFT, on paths that a learned potential proposed, in cells of 100 to 120 atoms that learned potentials quenched. The other methods are single points on them, and PBEsol's and RPBE's are scaled to their own volumes. This missed its check. It rests on three loose measurements of Cu's activation energy, with a mark of 25% on average. The last probably includes the energy of solution, and our mean top over the element is 58% under it. We found no value that we could use for amorphous Ta–N, Ta–Si–N, Ti–Si–N, W–N or a carbide. In 32 scored cases in metallic glasses the same barrier was on average 53% off, and too low in all. So these single hops' barriers and rates shouldn't be taken for those of long-range diffusion. No solution energy was checked. Sites differ, so in nitrides and carbides a case's mean solution energy has a standard error of about 0.24 eV (34% of its typical size), and its mean barrier one of 0.23 eV (18%). In other hosts those are 0.16 eV (26%) and 0.18 eV (16%)."]}, {"quantity": "the mean barrier of the lowest single hop that was found from where it came to rest, in eV", "methods_and_checks": ["Plane-wave PAW DFT, on paths that a learned potential proposed, in cells of 100 to 120 atoms that learned potentials quenched. The other methods are single points on them, and PBEsol's and RPBE's are scaled to their own volumes. This missed its check. It rests on three loose measurements of Cu's activation energy, with a mark of 25% on average. The last probably includes the energy of solution, and our mean top over the element is 58% under it. We found no value that we could use for amorphous Ta–N, Ta–Si–N, Ti–Si–N, W–N or a carbide. In 32 scored cases in metallic glasses the same barrier was on average 53% off, and too low in all. So these single hops' barriers and rates shouldn't be taken for those of long-range diffusion. No solution energy was checked. Sites differ, so in nitrides and carbides a case's mean solution energy has a standard error of about 0.24 eV (34% of its typical size), and its mean barrier one of 0.23 eV (18%). In other hosts those are 0.16 eV (26%) and 0.18 eV (16%)."], "members": [{"member": "amorphous TiN", "note": "3 of 4 places gave a value. Its record has doubts on 2 of 4 places.", "r²SCAN": 2.21, "PBEsol": 2.3, "RPBE": 1.99}, {"member": "amorphous Ti₄₂Si₈N₅₀", "note": "Its record has doubts on 2 of 6 places.", "r²SCAN": 1.85, "PBEsol": 1.69, "RPBE": 1.71}, {"member": "amorphous Ti₃₅Si₂₂N₄₃"}]}, {"quantity": "the mean energy at that hop's top, against the guest's element, in eV", "methods_and_checks": ["Plane-wave PAW DFT, on paths that a learned potential proposed, in cells of 100 to 120 atoms that learned potentials quenched. The other methods are single points on them, and PBEsol's and RPBE's are scaled to their own volumes. This missed its check. It rests on three loose measurements of Cu's activation energy, with a mark of 25% on average. The last probably includes the energy of solution, and our mean top over the element is 58% under it. We found no value that we could use for amorphous Ta–N, Ta–Si–N, Ti–Si–N, W–N or a carbide. In 32 scored cases in metallic glasses the same barrier was on average 53% off, and too low in all. So these single hops' barriers and rates shouldn't be taken for those of long-range diffusion. No solution energy was checked. Sites differ, so in nitrides and carbides a case's mean solution energy has a standard error of about 0.24 eV (34% of its typical size), and its mean barrier one of 0.23 eV (18%). In other hosts those are 0.16 eV (26%) and 0.18 eV (16%)."], "members": [{"member": "amorphous TiN", "note": "3 of 4 places gave a value. Its record has doubts on 2 of 4 places.", "r²SCAN": 0.74, "PBEsol": 0.21, "RPBE": 0.74}, {"member": "amorphous Ti₄₂Si₈N₅₀", "note": "Its record has doubts on 2 of 6 places.", "PBEsol": -0.38, "RPBE": 0.41}, {"member": "amorphous Ti₃₅Si₂₂N₄₃"}]}]}